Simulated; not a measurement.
{"formula": "C2H6Cd3I6N2O2", "space_group": "Pnnm", "property": "Bader charges", "method": {"name": "r²SCAN+rVV10, with Bader's analysis of the density", "program": "our DFT code", "known_error": "In our tests on over 100 crystals, our DFT code's and VASP's mean charges of an element differed by 0.01 e in the median, and by about 0.3 e at most, in perchlorates, where our DFT code's match a calculation with all the electrons."}, "notes": ["Sites are numbered by element in the order of the structure's list, and are given only where an element's atoms differ by 0.05 e or more.", "A Bader charge is not an oxidation state: in a salt it's usually smaller, and in an alloy it also counts how the atoms share the space.", "Our own script averages the atoms' charges, and gives any maximum of the density on a bond between two like atoms of a non-metal or metalloid to those atoms.", "The values leave out spin–orbit coupling.", "The remaining notes are on the crystal's structure and ground state.", "The gap in r²SCAN+rVV10 is typically 20 to 30% too narrow, by our tests.", "With spin–orbit coupling a gap in r²SCAN+rVV10 is usually too narrow, so it needn't be nearer the real one than the gap without."], "caution": "The crystal's structure or ground state is in some doubt; see the notes after the results.", "values": {"mean_charges_e": {"Cd": 0.96, "C": 1.53, "O": -1.26, "N": -1.34, "H": 0.36, "I": -0.48}, "charges_of_unlike_sites_e": {"Cd1": 0.91, "Cd2": 0.99, "H1": 0.1, "H2": 0.51, "H3": 0.46}, "mean_basin_volumes_Å3": {"Cd": 18.0, "C": 7.1, "O": 16.8, "N": 19.2, "H": 4.4, "I": 45.9}}, "structure": {"cell": {"a": 13.899, "b": 15.538, "c": 4.215}, "sites": [["Cd", "2a", 0, 0, 0], ["Cd", "4g", 0.2627, 0.3903, 0], ["C", "4g", 0.0355, 0.3703, 0], ["O", "4g", 0.1006, 0.4259, 0], ["N", "4g", 0.0568, 0.6105, 0], ["H", "4g", 0.053, 0.3014, 0], ["H", "4g", 0.0783, 0.5476, 0], ["H", "4g", 0.1071, 0.6578, 0], ["I", "4g", 0.2146, 0.0281, 0], ["I", "4g", 0.2668, 0.7631, 0], ["I", "4g", 0.4768, 0.3652, 0]], "relaxed_in": "r²SCAN+rVV10", "starting_structure": "a calculated one from the Materials Project"}, "ground_state": {"method": "r²SCAN+rVV10", "program": "our DFT code", "energy_above_hull_meV_per_atom": 62, "magnetic_order": "none"}, "notes_on_the_results": {"notes": ["The basins leave out 3% of the cell, where the density is under 0.001 electrons per bohr³.", "The remaining notes are on the crystal's structure and ground state.", "The crystal's relaxation began in space group Pnn2 with 42 atoms in the primitive cell, and ended within 0.03 Å of the higher symmetry of space group Pnnm.", "The ground state's band edges weren't searched for again with spin–orbit coupling, so its gap with that may be too wide."]}, "run_times": {"this_property": ["Our DFT code, r²SCAN+rVV10 single point with Bader charges (42 atoms, 60 k-points): 71 s on 16 vCPUs (AMD EPYC)."]}}